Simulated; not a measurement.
{"material": "amorphous Ti₀.₆Zn₀.₄O₁.₃₇N₀.₁₅ on GaN", "family": "amorphous insulators on GaN and silicon carbide", "design": {"channel": "GaN", "host": "Ti", "guest": "Zn", "share": 0.4, "nitrogen": 0.1}, "what": "one periodic stack of amorphous Ti₀.₆Zn₀.₄O₁.₃₇N₀.₁₅ and GaN(0001), with two interfaces", "formula": "Ga120Ti29Zn19H18N128O74", "method": "Quenched from the melt with the learned potential PET-MAD, and partly relaxed in r²SCAN with the channel's inner planes held. The barriers use this stack's line-up, HSE06 edges for the channel, and dielectric-dependent PBE0 edges for the vibrating glass. The channel is two mirrored halves, whose backs are capped with hydrogen and face each other across a gap.", "check_against_measurements": {"summary": "Barriers for holes were compared with 18 photoemission values from three groups, mostly of simple oxides on GaN. A change of insulator within one group's values was 0.63 eV off, against 1.03 eV for predicting no change, but among the metal oxides alone it was hardly better than predicting no change. Barriers for electrons failed the same check (1.6 eV off, no better than no change), and oxynitrides, the interface's own dipole and the other properties are unchecked.", "properties": {"barrier for holes": {"bar": "missed, with an error in a change of 0.63 eV, where 0.5 was allowed and predicting no change gives 1.03", "least_change_taken_as_resolved": "0.65 eV"}}, "failed": {"barrier for electrons": "an error in a change of 1.63 eV, against a bar of 0.50 and 1.60 for predicting no change"}}, "known_limit": "Against 12 measured cases on GaN and SiC, ten of this method's conduction edges were within about 0.8 eV, as often high as low. MgO's was about 3 eV too low, and that of an oxide of Al and Ti 1.5 eV too high. So a change in the barrier for electrons between insulators was no better than predicting none.", "caveats": ["By our own rule, a cell is partly crystallised if its cations' strongest Bragg peak is over half a perfect crystal's. Glassy ones have 0.15 to 0.4 of it, and some lie between.", "The hybrid's gaps of these glasses can miss those of real films by about 2 eV either way. Silica's is 9.9 eV against a measured 8.9 (Afanas'ev and Stesmans, 2000), and MgO's barriers on GaN are 2.3 eV for holes and 0.1 for electrons, against a measured 1.2 and 2.8 (Supardan and colleagues, 2019)."], "against_photoemission": "This very pair wasn't compared. In the check's TiO₂ on GaN, the insulator's conduction edge over the channel's valence edge is 0.53 eV above one group's measured value, and the barrier for holes is 0.34 eV above one group's measured value. Nitrogen moves the valence edge, and this design may miss by another amount.", "quench_ps": 14.1, "partly_crystallised": false, "strongest_bragg_peak_of_the_cations": 0.329, "barriers_ev": {"electrons": 0.504, "holes": 0.631}, "r2scan_gap_at_one_k_point_ev": 2.288, "largest_force_left_ev_angstrom": 0.029, "structure_from_learned_potential": {"lattice_angstrom": [[9.567, 5.524, 0.0], [-9.567, 5.524, 0.0], [0.0, 0.0, 45.659]], "sites_fractional": [["Ga", 0.999, 0.4976, 0.6141], ["Ga", 0.1667, 0.8359, 0.614], ["Ga", 0.0017, 0.0002, 0.6158], ["Ga", 0.1705, 0.3361, 0.6162], ["Ga", 0.334, 0.6698, 0.6128], ["Ga", 0.334, 0.1674, 0.614], ["Ga", 0.5019, 0.5008, 0.6144], ["Ga", 0.6671, 0.835, 0.6155], ["Ga", 0.4994, 0.0009, 0.6133], ["Ga", 0.6671, 0.335, 0.6144], ["Ga", 0.8314, 0.6615, 0.6147], ["Ga", 0.8327, 0.1665, 0.6138], ["N", 0.1645, 0.6672, 0.6007], ["N", 0.3329, 0.0009, 0.5996], ["N", 0.1655, 0.1675, 0.6011], ["N", 0.335, 0.5022, 0.6006], ["N", 0.5031, 0.8356, 0.6], ["N", 0.5009, 0.3347, 0.6001], ["N", 0.6674, 0.6686, 0.601], ["N", 0.8346, 0.9993, 0.6014], ["N", 0.6662, 0.168, 0.6], ["N", 0.834, 0.4989, 0.6], ["N", 0.9975, 0.8311, 0.6011], ["N", 0.0031, 0.3319, 0.6007], ["Ga", 0.166, 0.6667, 0.5576], ["Ga", 0.3333, 0.0003, 0.5573], ["Ga", 0.1662, 0.1669, 0.5582], ["Ga", 0.3334, 0.4997, 0.5578], ["Ga", 0.501, 0.8338, 0.5574], ["Ga", 0.5003, 0.3335, 0.5576], ["Ga", 0.6667, 0.667, 0.558], ["Ga", 0.8337, 0.9996, 0.5582], ["Ga", 0.6666, 0.1671, 0.5575], ["Ga", 0.8333, 0.4998, 0.5575], ["Ga", 0.9995, 0.8331, 0.558], ["Ga", 0.001, 0.333, 0.5579], ["N", 0.0, 0.5, 0.5436], ["N", 0.1667, 0.8333, 0.5436], ["N", 0.0, 0.0, 0.5436], ["N", 0.1667, 0.3333, 0.5436], ["N", 0.3333, 0.6667, 0.5436], ["N", 0.3333, 0.1667, 0.5436], ["N", 0.5, 0.5, 0.5436], ["N", 0.6667, 0.8333, 0.5436], ["N", 0.5, 0.0, 0.5436], ["N", 0.6667, 0.3333, 0.5436], ["N", 0.8333, 0.6667, 0.5436], ["N", 0.8333, 0.1667, 0.5436], ["Ga", 0.0, 0.5, 0.5007], ["Ga", 0.1667, 0.8333, 0.5007], ["Ga", 0.0, 0.0, 0.5007], ["Ga", 0.1667, 0.3333, 0.5007], ["Ga", 0.3333, 0.6667, 0.5007], ["Ga", 0.3333, 0.1667, 0.5007], ["Ga", 0.5, 0.5, 0.5007], ["Ga", 0.6667, 0.8333, 0.5007], ["Ga", 0.5, 0.0, 0.5007], ["Ga", 0.6667, 0.3333, 0.5007], ["Ga", 0.8333, 0.6667, 0.5007], ["Ga", 0.8333, 0.1667, 0.5007], ["N", 0.1667, 0.6667, 0.4867], ["N", 0.3333, 1.0, 0.4867], ["N", 0.1667, 0.1667, 0.4867], ["N", 0.3333, 0.5, 0.4867], ["N", 0.5, 0.8333, 0.4867], ["N", 0.5, 0.3333, 0.4867], ["N", 0.6667, 0.6667, 0.4867], ["N", 0.8333, 1.0, 0.4867], ["N", 0.6667, 0.1667, 0.4867], ["N", 0.8333, 0.5, 0.4867], ["N", 0.0, 0.8333, 0.4867], ["N", 1.0, 0.3333, 0.4867], ["Ga", 0.1667, 0.6667, 0.4439], ["Ga", 0.3333, 1.0, 0.4439], ["Ga", 0.1667, 0.1667, 0.4439], ["Ga", 0.3333, 0.5, 0.4439], ["Ga", 0.5, 0.8333, 0.4439], ["Ga", 0.5, 0.3333, 0.4439], ["Ga", 0.6667, 0.6667, 0.4439], ["Ga", 0.8333, 1.0, 0.4439], ["Ga", 0.6667, 0.1667, 0.4439], ["Ga", 0.8333, 0.5, 0.4439], ["Ga", 0.0, 0.8333, 0.4439], ["Ga", 1.0, 0.3333, 0.4439], ["N", 0.0, 0.5, 0.4298], ["N", 0.1667, 0.8333, 0.4298], ["N", 0.0, 0.0, 0.4298], ["N", 0.1667, 0.3333, 0.4298], ["N", 0.3333, 0.6667, 0.4298], ["N", 0.3333, 0.1667, 0.4298], ["N", 0.5, 0.5, 0.4298], ["N", 0.6667, 0.8333, 0.4298], ["N", 0.5, 0.0, 0.4298], ["N", 0.6667, 0.3333, 0.4298], ["N", 0.8333, 0.6667, 0.4298], ["N", 0.8333, 0.1667, 0.4298], ["Ga", 0.0, 0.5, 0.387], ["Ga", 0.1667, 0.8333, 0.387], ["Ga", 0.0, 0.0, 0.387], ["Ga", 0.1667, 0.3333, 0.387], ["Ga", 0.3333, 0.6667, 0.387], ["Ga", 0.3333, 0.1667, 0.387], ["Ga", 0.5, 0.5, 0.387], ["Ga", 0.6667, 0.8333, 0.387], ["Ga", 0.5, 0.0, 0.387], ["Ga", 0.6667, 0.3333, 0.387], ["Ga", 0.8333, 0.6667, 0.387], ["Ga", 0.8333, 0.1667, 0.387], ["N", 0.1667, 0.6667, 0.373], ["N", 0.3333, 1.0, 0.373], ["N", 0.1667, 0.1667, 0.373], ["N", 0.3333, 0.5, 0.373], ["N", 0.5, 0.8333, 0.373], ["N", 0.5, 0.3333, 0.373], ["N", 0.6667, 0.6667, 0.373], ["N", 0.8333, 1.0, 0.373], ["N", 0.6667, 0.1667, 0.373], ["N", 0.8333, 0.5, 0.373], ["N", 0.0, 0.8333, 0.373], ["N", 1.0, 0.3333, 0.373], ["H", 0.3333, 1.0, 0.3506], ["H", 0.1667, 0.1667, 0.3506], ["H", 0.3333, 0.5, 0.3506], ["H", 0.5, 0.8333, 0.3506], ["H", 0.6667, 0.6667, 0.3506], ["H", 0.6667, 0.1667, 0.3506], ["H", 0.8333, 0.5, 0.3506], ["H", 0.0, 0.8333, 0.3506], ["H", 1.0, 0.3333, 0.3506], ["Ga", 0.995, 0.5006, 0.0004], ["Ga", 0.165, 0.8324, 0.9975], ["Ga", 0.9978, 0.0018, 0.9987], ["Ga", 0.1652, 0.334, 0.9985], ["Ga", 0.3306, 0.6628, 0.0003], ["Ga", 0.3282, 0.1657, 0.001], ["Ga", 0.4971, 0.502, 0.0011], ["Ga", 0.6673, 0.8333, 0.0001], ["Ga", 0.4995, 0.0023, 0.0007], ["Ga", 0.6656, 0.3327, 0.0013], ["Ga", 0.8284, 0.6639, 0.9997], ["Ga", 0.8306, 0.1646, 0.0009], ["N", 0.1649, 0.6675, 0.0136], ["N", 0.3294, 0.9984, 0.0138], ["N", 0.1621, 0.167, 0.0142], ["N", 0.3291, 0.4971, 0.0149], ["N", 0.4988, 0.8325, 0.0128], ["N", 0.4971, 0.3332, 0.0133], ["N", 0.6653, 0.6673, 0.0148], ["N", 0.8324, 0.9993, 0.0144], ["N", 0.6665, 0.1668, 0.0153], ["N", 0.8299, 0.5006, 0.0151], ["N", 0.9979, 0.8333, 0.0118], ["N", 0.9981, 0.3336, 0.0128], ["Ga", 0.1666, 0.6673, 0.0564], ["Ga", 0.3323, 0.9992, 0.0566], ["Ga", 0.1657, 0.1669, 0.0567], ["Ga", 0.3324, 0.4992, 0.0571], ["Ga", 0.5001, 0.8331, 0.0564], ["Ga", 0.4997, 0.3334, 0.0567], ["Ga", 0.667, 0.667, 0.057], ["Ga", 0.8336, 0.9998, 0.0569], ["Ga", 0.6669, 0.1667, 0.0574], ["Ga", 0.8332, 0.5004, 0.0572], ["Ga", 0.0002, 0.8336, 0.0558], ["Ga", 0.0003, 0.3336, 0.0563], ["N", 0.0, 0.5, 0.0709], ["N", 0.1667, 0.8333, 0.0709], ["N", 0.0, 0.0, 0.0709], ["N", 0.1667, 0.3333, 0.0709], ["N", 0.3333, 0.6667, 0.0709], ["N", 0.3333, 0.1667, 0.0709], ["N", 0.5, 0.5, 0.0709], ["N", 0.6667, 0.8333, 0.0709], ["N", 0.5, 0.0, 0.0709], ["N", 0.6667, 0.3333, 0.0709], ["N", 0.8333, 0.6667, 0.0709], ["N", 0.8333, 0.1667, 0.0709], ["Ga", 0.0, 0.5, 0.1138], ["Ga", 0.1667, 0.8333, 0.1138], ["Ga", 0.0, 0.0, 0.1138], ["Ga", 0.1667, 0.3333, 0.1138], ["Ga", 0.3333, 0.6667, 0.1138], ["Ga", 0.3333, 0.1667, 0.1138], ["Ga", 0.5, 0.5, 0.1138], ["Ga", 0.6667, 0.8333, 0.1138], ["Ga", 0.5, 0.0, 0.1138], ["Ga", 0.6667, 0.3333, 0.1138], ["Ga", 0.8333, 0.6667, 0.1138], ["Ga", 0.8333, 0.1667, 0.1138], ["N", 0.1667, 0.6667, 0.1278], ["N", 0.3333, 1.0, 0.1278], ["N", 0.1667, 0.1667, 0.1278], ["N", 0.3333, 0.5, 0.1278], ["N", 0.5, 0.8333, 0.1278], ["N", 0.5, 0.3333, 0.1278], ["N", 0.6667, 0.6667, 0.1278], ["N", 0.8333, 1.0, 0.1278], ["N", 0.6667, 0.1667, 0.1278], ["N", 0.8333, 0.5, 0.1278], ["N", 0.0, 0.8333, 0.1278], ["N", 1.0, 0.3333, 0.1278], ["Ga", 0.1667, 0.6667, 0.1706], ["Ga", 0.3333, 1.0, 0.1706], ["Ga", 0.1667, 0.1667, 0.1706], ["Ga", 0.3333, 0.5, 0.1706], ["Ga", 0.5, 0.8333, 0.1706], ["Ga", 0.5, 0.3333, 0.1706], ["Ga", 0.6667, 0.6667, 0.1706], ["Ga", 0.8333, 1.0, 0.1706], ["Ga", 0.6667, 0.1667, 0.1706], ["Ga", 0.8333, 0.5, 0.1706], ["Ga", 0.0, 0.8333, 0.1706], ["Ga", 1.0, 0.3333, 0.1706], ["N", 0.0, 0.5, 0.1847], ["N", 0.1667, 0.8333, 0.1847], ["N", 0.0, 0.0, 0.1847], ["N", 0.1667, 0.3333, 0.1847], ["N", 0.3333, 0.6667, 0.1847], ["N", 0.3333, 0.1667, 0.1847], ["N", 0.5, 0.5, 0.1847], ["N", 0.6667, 0.8333, 0.1847], ["N", 0.5, 0.0, 0.1847], ["N", 0.6667, 0.3333, 0.1847], ["N", 0.8333, 0.6667, 0.1847], ["N", 0.8333, 0.1667, 0.1847], ["Ga", 0.0, 0.5, 0.2275], ["Ga", 0.1667, 0.8333, 0.2275], ["Ga", 0.0, 0.0, 0.2275], ["Ga", 0.1667, 0.3333, 0.2275], ["Ga", 0.3333, 0.6667, 0.2275], ["Ga", 0.3333, 0.1667, 0.2275], ["Ga", 0.5, 0.5, 0.2275], ["Ga", 0.6667, 0.8333, 0.2275], ["Ga", 0.5, 0.0, 0.2275], ["Ga", 0.6667, 0.3333, 0.2275], ["Ga", 0.8333, 0.6667, 0.2275], ["Ga", 0.8333, 0.1667, 0.2275], ["N", 0.1667, 0.6667, 0.2415], ["N", 0.3333, 1.0, 0.2415], ["N", 0.1667, 0.1667, 0.2415], ["N", 0.3333, 0.5, 0.2415], ["N", 0.5, 0.8333, 0.2415], ["N", 0.5, 0.3333, 0.2415], ["N", 0.6667, 0.6667, 0.2415], ["N", 0.8333, 1.0, 0.2415], ["N", 0.6667, 0.1667, 0.2415], ["N", 0.8333, 0.5, 0.2415], ["N", 0.0, 0.8333, 0.2415], ["N", 1.0, 0.3333, 0.2415], ["H", 0.3333, 1.0, 0.2639], ["H", 0.1667, 0.1667, 0.2639], ["H", 0.3333, 0.5, 0.2639], ["H", 0.5, 0.8333, 0.2639], ["H", 0.6667, 0.6667, 0.2639], ["H", 0.6667, 0.1667, 0.2639], ["H", 0.8333, 0.5, 0.2639], ["H", 0.0, 0.8333, 0.2639], ["H", 1.0, 0.3333, 0.2639], ["O", 0.6871, 0.3305, 0.9613], ["O", 0.3387, 0.6895, 0.653], ["O", 0.3085, 0.8045, 0.7554], ["O", 0.6658, 0.8345, 0.6575], ["O", 0.229, 0.0819, 0.8319], ["O", 0.4884, 0.9933, 0.6537], ["Ti", 0.7198, 0.2764, 0.736], ["O", 0.0226, 0.0381, 0.7924], ["O", 0.7752, 0.4378, 0.7625], ["O", 0.5146, 0.5221, 0.8595], ["Ti", 0.1546, 0.9783, 0.7954], ["N", 0.4904, 0.6018, 0.9086], ["O", 0.5204, 0.5899, 0.795], ["O", 0.8087, 0.6376, 0.6552], ["O", 0.3771, 0.5565, 0.7069], ["O", 0.1773, 0.8326, 0.9564], ["O", 0.1865, 0.8612, 0.6549], ["Zn", 0.2261, 0.6848, 0.8762], ["O", 0.5089, 0.0381, 0.9614], ["Ti", 0.8573, 0.8111, 0.7358], ["O", 0.7472, 0.8077, 0.906], ["O", 0.7068, 0.7452, 0.8365], ["O", 0.209, 0.363, 0.6569], ["Zn", 0.6473, 0.9969, 0.6769], ["Ti", 0.6481, 0.6554, 0.9382], ["O", 0.2163, 0.6104, 0.8355], ["N", 0.2583, 0.0752, 0.7619], ["Ti", 0.8365, 0.5037, 0.9352], ["O", 0.9897, 0.3156, 0.6994], ["Ti", 0.5472, 0.2319, 0.8475], ["O", 0.0066, 0.9782, 0.6564], ["Ti", 0.3535, 0.7007, 0.7302], ["O", 0.7575, 0.9757, 0.7993], ["O", 0.6857, 0.0279, 0.9133], ["Ti", 0.2529, 0.4012, 0.7718], ["Zn", 0.4912, 0.6648, 0.6725], ["O", 0.7776, 0.7843, 0.7735], ["O", 0.6978, 0.3585, 0.8627], ["O", 0.5275, 0.1325, 0.9109], ["O", 0.8121, 0.3391, 0.9159], ["Ti", 0.3246, 0.8292, 0.6778], ["O", 0.4577, 0.8062, 0.8034], ["Zn", 0.1602, 0.6553, 0.9408], ["O", 0.8093, 0.1596, 0.6538], ["O", 0.179, 0.3333, 0.9576], ["O", 0.1603, 0.8218, 0.8684], ["Ti", 0.6962, 0.4977, 0.6839], ["O", 0.5273, 0.1973, 0.7467], ["Ti", 0.4855, 0.4274, 0.8968], ["Ti", 0.5945, 0.7808, 0.7861], ["Ti", 0.3705, 0.2258, 0.7369], ["O", 0.4715, 0.8477, 0.7022], ["O", 0.3263, 0.9948, 0.7005], ["Ti", 0.9931, 0.1508, 0.8695], ["O", 0.7933, 0.6354, 0.9593], ["O", 0.266, 0.5702, 0.767], ["Zn", 0.3388, 0.0094, 0.9397], ["N", 0.9225, 0.2566, 0.8485], ["Ti", 0.6133, 0.7295, 0.8769], ["O", 0.3071, 0.631, 0.9605], ["Ti", 0.2497, 0.0009, 0.8711], ["Ti", 0.8548, 0.3172, 0.6773], ["Ti", 0.3463, 0.3275, 0.6747], ["Ti", 0.6098, 0.5545, 0.8232], ["Zn", 0.5416, 0.5775, 0.7295], ["O", 0.9826, 0.8038, 0.8067], ["O", 0.792, 0.1951, 0.7559], ["Ti", 0.3066, 0.2727, 0.8379], ["O", 0.1776, 0.2786, 0.8633], ["Zn", 0.3559, 0.9841, 0.7443], ["O", 0.2934, 0.1472, 0.9608], ["Ti", 0.1649, 0.9938, 0.6795], ["Zn", 0.0449, 0.1874, 0.7158], ["Zn", 0.1124, 0.4108, 0.8371], ["Zn", 0.0618, 0.834, 0.9169], ["Ti", 0.3079, 0.5045, 0.9326], ["O", 0.5394, 0.7517, 0.7489], ["N", 0.1861, 0.0278, 0.9081], ["O", 0.9625, 0.6413, 0.9124], ["O", 0.9371, 0.9925, 0.8493], ["Zn", 0.8428, 0.325, 0.8764], ["O", 0.3148, 0.336, 0.9161], ["O", 0.5035, 0.4988, 0.6556], ["O", 0.0962, 0.2713, 0.7559], ["N", 0.7253, 0.6718, 0.7092], ["Zn", 0.0715, 0.7164, 0.719], ["O", 0.9866, 0.4645, 0.6538], ["Ti", 0.8161, 0.0023, 0.9352], ["O", 0.4894, 0.3365, 0.8191], ["O", 0.9619, 0.7227, 0.7499], ["Zn", 0.1577, 0.4959, 0.6801], ["O", 0.4365, 0.0269, 0.8603], ["O", 0.4008, 0.2493, 0.8707], ["O", 0.8059, 0.4411, 0.7036], ["O", 0.6715, 0.3423, 0.6551], ["O", 0.2039, 0.5468, 0.9074], ["O", 0.9715, 0.1204, 0.9093], ["O", 0.6515, 0.4946, 0.916], ["O", 0.2251, 0.1884, 0.7058], ["Zn", 0.6427, 0.3188, 0.7913], ["Zn", 0.7717, 0.1403, 0.8202], ["Ti", 0.1695, 0.1621, 0.9364], ["O", 0.5479, 0.8437, 0.8692], ["Ti", 0.5079, 0.9626, 0.8929], ["N", 0.1998, 0.6719, 0.7025], ["O", 0.4016, 0.3914, 0.7528], ["O", 0.6768, 0.1741, 0.6993], ["O", 0.7006, 0.8356, 0.9593], ["O", 0.0317, 0.8692, 0.7046], ["Ti", 0.2438, 0.701, 0.7978], ["Ti", 0.8768, 0.8921, 0.8139], ["Ti", 0.9018, 0.6106, 0.7833], ["O", 0.9959, 0.0296, 0.9578], ["O", 0.2532, 0.8712, 0.8058], ["O", 0.5078, 0.3593, 0.7013], ["O", 0.4963, 0.5415, 0.9616], ["O", 0.3494, 0.8392, 0.908], ["N", 0.6102, 0.1621, 0.8153], ["N", 0.3323, 0.1758, 0.6553], ["Ti", 0.6659, 0.1785, 0.9385], ["O", 0.0492, 0.5936, 0.7908], ["O", 0.899, 0.996, 0.7291], ["Zn", 0.8954, 0.0965, 0.7657], ["O", 0.2389, 0.3602, 0.8111], ["Zn", 0.5054, 0.166, 0.674], ["Zn", 0.4576, 0.9753, 0.8145], ["Zn", 0.8277, 0.8114, 0.6736], ["O", 0.757, 0.538, 0.8116], ["O", 0.9804, 0.5223, 0.9608], ["O", 0.8025, 0.1312, 0.9602]]}, "structure_after_r2scan": {"lattice_angstrom": [[9.567, 5.524, 0.0], [-9.567, 5.524, 0.0], [0.0, 0.0, 45.659]], "sites_fractional": [["Ga", 1.0, 0.4979, 0.6143], ["Ga", 0.1675, 0.8359, 0.614], ["Ga", 0.0031, 0.0012, 0.6156], ["Ga", 0.1713, 0.3362, 0.616], ["Ga", 0.3352, 0.6701, 0.6131], ["Ga", 0.3346, 0.1675, 0.6139], ["Ga", 0.5024, 0.5006, 0.6145], ["Ga", 0.6684, 0.8352, 0.6158], ["Ga", 0.5, 0.0007, 0.6136], ["Ga", 0.6677, 0.3351, 0.6143], ["Ga", 0.8323, 0.6618, 0.6148], ["Ga", 0.8338, 0.1669, 0.6139], ["N", 0.1657, 0.6674, 0.6008], ["N", 0.3336, 0.0008, 0.5997], ["N", 0.1668, 0.1683, 0.6009], ["N", 0.3359, 0.5025, 0.6006], ["N", 0.5043, 0.8359, 0.6002], ["N", 0.5016, 0.335, 0.6], ["N", 0.6682, 0.6688, 0.6011], ["N", 0.8354, 0.9996, 0.6014], ["N", 0.6669, 0.168, 0.6001], ["N", 0.8351, 0.4992, 0.6001], ["N", 0.9985, 0.8315, 0.6011], ["N", 0.0038, 0.3324, 0.6007], ["Ga", 0.1662, 0.6668, 0.5578], ["Ga", 0.3335, 0.0003, 0.5574], ["Ga", 0.1664, 0.1671, 0.5581], ["Ga", 0.3335, 0.4998, 0.5579], ["Ga", 0.5012, 0.834, 0.5576], ["Ga", 0.5003, 0.3336, 0.5576], ["Ga", 0.6668, 0.6672, 0.5581], ["Ga", 0.8336, 0.9996, 0.5582], ["Ga", 0.6665, 0.1671, 0.5576], ["Ga", 0.8335, 0.4999, 0.5576], ["Ga", 0.9996, 0.833, 0.5581], ["Ga", 0.001, 0.3331, 0.5579], ["N", 0.0, 0.5, 0.5436], ["N", 0.1667, 0.8333, 0.5436], ["N", 0.0, 0.0, 0.5436], ["N", 0.1667, 0.3333, 0.5436], ["N", 0.3333, 0.6667, 0.5436], ["N", 0.3333, 0.1667, 0.5436], ["N", 0.5, 0.5, 0.5436], ["N", 0.6667, 0.8333, 0.5436], ["N", 0.5, 0.0, 0.5436], ["N", 0.6667, 0.3333, 0.5436], ["N", 0.8333, 0.6667, 0.5436], ["N", 0.8333, 0.1667, 0.5436], ["Ga", 0.0, 0.5, 0.5007], ["Ga", 0.1667, 0.8333, 0.5007], ["Ga", 0.0, 0.0, 0.5007], ["Ga", 0.1667, 0.3333, 0.5007], ["Ga", 0.3333, 0.6667, 0.5007], ["Ga", 0.3333, 0.1667, 0.5007], ["Ga", 0.5, 0.5, 0.5007], ["Ga", 0.6667, 0.8333, 0.5007], ["Ga", 0.5, 0.0, 0.5007], ["Ga", 0.6667, 0.3333, 0.5007], ["Ga", 0.8333, 0.6667, 0.5007], ["Ga", 0.8333, 0.1667, 0.5007], ["N", 0.1667, 0.6667, 0.4867], ["N", 0.3333, 1.0, 0.4867], ["N", 0.1667, 0.1667, 0.4867], ["N", 0.3333, 0.5, 0.4867], ["N", 0.5, 0.8333, 0.4867], ["N", 0.5, 0.3333, 0.4867], ["N", 0.6667, 0.6667, 0.4867], ["N", 0.8333, 1.0, 0.4867], ["N", 0.6667, 0.1667, 0.4867], ["N", 0.8333, 0.5, 0.4867], ["N", 0.0, 0.8333, 0.4867], ["N", 1.0, 0.3333, 0.4867], ["Ga", 0.1667, 0.6667, 0.4439], ["Ga", 0.3333, 1.0, 0.4439], ["Ga", 0.1667, 0.1667, 0.4439], ["Ga", 0.3333, 0.5, 0.4439], ["Ga", 0.5, 0.8333, 0.4439], ["Ga", 0.5, 0.3333, 0.4439], ["Ga", 0.6667, 0.6667, 0.4439], ["Ga", 0.8333, 1.0, 0.4439], ["Ga", 0.6667, 0.1667, 0.4439], ["Ga", 0.8333, 0.5, 0.4439], ["Ga", 0.0, 0.8333, 0.4439], ["Ga", 1.0, 0.3333, 0.4439], ["N", 0.0, 0.5, 0.4298], ["N", 0.1667, 0.8333, 0.4298], ["N", 0.0, 0.0, 0.4298], ["N", 0.1667, 0.3333, 0.4298], ["N", 0.3333, 0.6667, 0.4298], ["N", 0.3333, 0.1667, 0.4298], ["N", 0.5, 0.5, 0.4298], ["N", 0.6667, 0.8333, 0.4298], ["N", 0.5, 0.0, 0.4298], ["N", 0.6667, 0.3333, 0.4298], ["N", 0.8333, 0.6667, 0.4298], ["N", 0.8333, 0.1667, 0.4298], ["Ga", 0.0, 0.5, 0.387], ["Ga", 0.1667, 0.8333, 0.387], ["Ga", 0.0, 0.0, 0.387], ["Ga", 0.1667, 0.3333, 0.387], ["Ga", 0.3333, 0.6667, 0.387], ["Ga", 0.3333, 0.1667, 0.387], ["Ga", 0.5, 0.5, 0.387], ["Ga", 0.6667, 0.8333, 0.387], ["Ga", 0.5, 0.0, 0.387], ["Ga", 0.6667, 0.3333, 0.387], ["Ga", 0.8333, 0.6667, 0.387], ["Ga", 0.8333, 0.1667, 0.387], ["N", 0.1667, 0.6667, 0.373], ["N", 0.3333, 1.0, 0.373], ["N", 0.1667, 0.1667, 0.373], ["N", 0.3333, 0.5, 0.373], ["N", 0.5, 0.8333, 0.373], ["N", 0.5, 0.3333, 0.373], ["N", 0.6667, 0.6667, 0.373], ["N", 0.8333, 1.0, 0.373], ["N", 0.6667, 0.1667, 0.373], ["N", 0.8333, 0.5, 0.373], ["N", 0.0, 0.8333, 0.373], ["N", 1.0, 0.3333, 0.373], ["H", 0.3333, 1.0, 0.3506], ["H", 0.1667, 0.1667, 0.3506], ["H", 0.3333, 0.5, 0.3506], ["H", 0.5, 0.8333, 0.3506], ["H", 0.6667, 0.6667, 0.3506], ["H", 0.6667, 0.1667, 0.3506], ["H", 0.8333, 0.5, 0.3506], ["H", 0.0, 0.8333, 0.3506], ["H", 1.0, 0.3333, 0.3506], ["Ga", 0.9964, 0.5006, 0.0005], ["Ga", 0.1668, 0.832, 0.9973], ["Ga", 0.9994, 0.0019, 0.999], ["Ga", 0.1669, 0.3336, 0.9985], ["Ga", 0.3316, 0.6624, 0.0003], ["Ga", 0.329, 0.165, 0.0009], ["Ga", 0.4981, 0.5023, 0.0009], ["Ga", 0.669, 0.8333, 0.0001], ["Ga", 0.5008, 0.0026, 0.0004], ["Ga", 0.6673, 0.3324, 0.0012], ["Ga", 0.8292, 0.6633, 0.9998], ["Ga", 0.8317, 0.1641, 0.001], ["N", 0.1663, 0.6673, 0.0137], ["N", 0.3308, 0.9982, 0.0138], ["N", 0.1637, 0.167, 0.0143], ["N", 0.3304, 0.4969, 0.0149], ["N", 0.5003, 0.8327, 0.0127], ["N", 0.4985, 0.3331, 0.013], ["N", 0.6663, 0.6672, 0.0148], ["N", 0.8337, 0.9991, 0.0145], ["N", 0.6676, 0.1665, 0.0153], ["N", 0.8312, 0.5002, 0.0151], ["N", 0.9994, 0.833, 0.0118], ["N", 0.9994, 0.3333, 0.0128], ["Ga", 0.1667, 0.6674, 0.0564], ["Ga", 0.3325, 0.9991, 0.0565], ["Ga", 0.1658, 0.167, 0.0567], ["Ga", 0.3325, 0.4992, 0.057], ["Ga", 0.5002, 0.8332, 0.0563], ["Ga", 0.4998, 0.3334, 0.0566], ["Ga", 0.667, 0.667, 0.057], ["Ga", 0.8337, 0.9998, 0.0569], ["Ga", 0.6669, 0.1666, 0.0573], ["Ga", 0.8332, 0.5004, 0.0572], ["Ga", 0.0003, 0.8335, 0.0557], ["Ga", 0.0005, 0.3335, 0.0563], ["N", 0.0, 0.5, 0.0709], ["N", 0.1667, 0.8333, 0.0709], ["N", 0.0, 0.0, 0.0709], ["N", 0.1667, 0.3333, 0.0709], ["N", 0.3333, 0.6667, 0.0709], ["N", 0.3333, 0.1667, 0.0709], ["N", 0.5, 0.5, 0.0709], ["N", 0.6667, 0.8333, 0.0709], ["N", 0.5, 0.0, 0.0709], ["N", 0.6667, 0.3333, 0.0709], ["N", 0.8333, 0.6667, 0.0709], ["N", 0.8333, 0.1667, 0.0709], ["Ga", 0.0, 0.5, 0.1138], ["Ga", 0.1667, 0.8333, 0.1138], ["Ga", 0.0, 0.0, 0.1138], ["Ga", 0.1667, 0.3333, 0.1138], ["Ga", 0.3333, 0.6667, 0.1138], ["Ga", 0.3333, 0.1667, 0.1138], ["Ga", 0.5, 0.5, 0.1138], ["Ga", 0.6667, 0.8333, 0.1138], ["Ga", 0.5, 0.0, 0.1138], ["Ga", 0.6667, 0.3333, 0.1138], ["Ga", 0.8333, 0.6667, 0.1138], ["Ga", 0.8333, 0.1667, 0.1138], ["N", 0.1667, 0.6667, 0.1278], ["N", 0.3333, 1.0, 0.1278], ["N", 0.1667, 0.1667, 0.1278], ["N", 0.3333, 0.5, 0.1278], ["N", 0.5, 0.8333, 0.1278], ["N", 0.5, 0.3333, 0.1278], ["N", 0.6667, 0.6667, 0.1278], ["N", 0.8333, 1.0, 0.1278], ["N", 0.6667, 0.1667, 0.1278], ["N", 0.8333, 0.5, 0.1278], ["N", 0.0, 0.8333, 0.1278], ["N", 1.0, 0.3333, 0.1278], ["Ga", 0.1667, 0.6667, 0.1706], ["Ga", 0.3333, 1.0, 0.1706], ["Ga", 0.1667, 0.1667, 0.1706], ["Ga", 0.3333, 0.5, 0.1706], ["Ga", 0.5, 0.8333, 0.1706], ["Ga", 0.5, 0.3333, 0.1706], ["Ga", 0.6667, 0.6667, 0.1706], ["Ga", 0.8333, 1.0, 0.1706], ["Ga", 0.6667, 0.1667, 0.1706], ["Ga", 0.8333, 0.5, 0.1706], ["Ga", 0.0, 0.8333, 0.1706], ["Ga", 1.0, 0.3333, 0.1706], ["N", 0.0, 0.5, 0.1847], ["N", 0.1667, 0.8333, 0.1847], ["N", 0.0, 0.0, 0.1847], ["N", 0.1667, 0.3333, 0.1847], ["N", 0.3333, 0.6667, 0.1847], ["N", 0.3333, 0.1667, 0.1847], ["N", 0.5, 0.5, 0.1847], ["N", 0.6667, 0.8333, 0.1847], ["N", 0.5, 0.0, 0.1847], ["N", 0.6667, 0.3333, 0.1847], ["N", 0.8333, 0.6667, 0.1847], ["N", 0.8333, 0.1667, 0.1847], ["Ga", 0.0, 0.5, 0.2275], ["Ga", 0.1667, 0.8333, 0.2275], ["Ga", 0.0, 0.0, 0.2275], ["Ga", 0.1667, 0.3333, 0.2275], ["Ga", 0.3333, 0.6667, 0.2275], ["Ga", 0.3333, 0.1667, 0.2275], ["Ga", 0.5, 0.5, 0.2275], ["Ga", 0.6667, 0.8333, 0.2275], ["Ga", 0.5, 0.0, 0.2275], ["Ga", 0.6667, 0.3333, 0.2275], ["Ga", 0.8333, 0.6667, 0.2275], ["Ga", 0.8333, 0.1667, 0.2275], ["N", 0.1667, 0.6667, 0.2415], ["N", 0.3333, 1.0, 0.2415], ["N", 0.1667, 0.1667, 0.2415], ["N", 0.3333, 0.5, 0.2415], ["N", 0.5, 0.8333, 0.2415], ["N", 0.5, 0.3333, 0.2415], ["N", 0.6667, 0.6667, 0.2415], ["N", 0.8333, 1.0, 0.2415], ["N", 0.6667, 0.1667, 0.2415], ["N", 0.8333, 0.5, 0.2415], ["N", 0.0, 0.8333, 0.2415], ["N", 1.0, 0.3333, 0.2415], ["H", 0.3333, 1.0, 0.2639], ["H", 0.1667, 0.1667, 0.2639], ["H", 0.3333, 0.5, 0.2639], ["H", 0.5, 0.8333, 0.2639], ["H", 0.6667, 0.6667, 0.2639], ["H", 0.6667, 0.1667, 0.2639], ["H", 0.8333, 0.5, 0.2639], ["H", 0.0, 0.8333, 0.2639], ["H", 1.0, 0.3333, 0.2639], ["O", 0.6926, 0.3288, 0.9615], ["O", 0.341, 0.6884, 0.6533], ["O", 0.3178, 0.8039, 0.7563], ["O", 0.669, 0.8348, 0.6579], ["O", 0.2364, 0.0783, 0.8322], ["O", 0.4901, 0.9933, 0.6541], ["Ti", 0.7185, 0.2749, 0.7358], ["O", 0.0318, 0.0368, 0.7936], ["O", 0.7839, 0.4363, 0.7621], ["O", 0.5284, 0.5246, 0.8601], ["Ti", 0.1612, 0.9739, 0.7955], ["N", 0.4951, 0.6025, 0.9086], ["O", 0.5273, 0.5879, 0.7955], ["O", 0.8108, 0.6389, 0.6553], ["O", 0.3759, 0.5542, 0.7066], ["O", 0.1819, 0.8313, 0.9563], ["O", 0.188, 0.8608, 0.6548], ["Zn", 0.2343, 0.6817, 0.8761], ["O", 0.5125, 0.0388, 0.9611], ["Ti", 0.8568, 0.8077, 0.7354], ["O", 0.755, 0.8055, 0.9065], ["O", 0.718, 0.7431, 0.8364], ["O", 0.2105, 0.3612, 0.6567], ["Zn", 0.6498, 0.9978, 0.6768], ["Ti", 0.6516, 0.6553, 0.9383], ["O", 0.2249, 0.6068, 0.8356], ["N", 0.2598, 0.0715, 0.7618], ["Ti", 0.8391, 0.5021, 0.9356], ["O", 0.9929, 0.3163, 0.6998], ["Ti", 0.5534, 0.2324, 0.8486], ["O", 0.0118, 0.9834, 0.656], ["Ti", 0.3555, 0.6989, 0.7304], ["O", 0.7652, 0.9746, 0.7995], ["O", 0.6953, 0.029, 0.913], ["Ti", 0.2491, 0.3937, 0.7717], ["Zn", 0.4949, 0.6646, 0.6728], ["O", 0.7826, 0.7832, 0.7737], ["O", 0.7054, 0.3593, 0.8634], ["O", 0.5354, 0.1309, 0.9102], ["O", 0.818, 0.3381, 0.9163], ["Ti", 0.3224, 0.8256, 0.6782], ["O", 0.4657, 0.8046, 0.8037], ["Zn", 0.1632, 0.6536, 0.9402], ["O", 0.8137, 0.1614, 0.6539], ["O", 0.1831, 0.3315, 0.9579], ["O", 0.1649, 0.8151, 0.8689], ["Ti", 0.6961, 0.4975, 0.6834], ["O", 0.5253, 0.191, 0.7446], ["Ti", 0.4898, 0.4266, 0.897], ["Ti", 0.5992, 0.776, 0.7857], ["Ti", 0.3697, 0.2201, 0.7368], ["O", 0.4698, 0.8465, 0.7026], ["O", 0.3212, 0.9901, 0.7007], ["Ti", 0.0021, 0.149, 0.8698], ["O", 0.7931, 0.6318, 0.9598], ["O", 0.269, 0.5662, 0.7674], ["Zn", 0.3436, 0.0097, 0.9389], ["N", 0.93, 0.2543, 0.8495], ["Ti", 0.6233, 0.7287, 0.8769], ["O", 0.3086, 0.6291, 0.9607], ["Ti", 0.2541, 0.9942, 0.8709], ["Ti", 0.8596, 0.3187, 0.6774], ["Ti", 0.3462, 0.3243, 0.6745], ["Ti", 0.6186, 0.553, 0.8236], ["Zn", 0.5375, 0.5681, 0.7295], ["O", 0.9874, 0.7997, 0.8061], ["O", 0.785, 0.188, 0.7557], ["Ti", 0.3127, 0.2686, 0.8376], ["O", 0.1862, 0.2781, 0.8636], ["Zn", 0.3599, 0.9803, 0.7437], ["O", 0.2933, 0.1434, 0.9609], ["Ti", 0.1654, 0.9926, 0.6794], ["Zn", 0.0439, 0.1839, 0.7156], ["Zn", 0.1207, 0.4068, 0.8378], ["Zn", 0.0658, 0.8341, 0.9173], ["Ti", 0.3144, 0.5047, 0.9331], ["O", 0.5405, 0.7451, 0.7488], ["N", 0.1925, 0.0266, 0.9079], ["O", 0.9635, 0.6417, 0.9131], ["O", 0.9439, 0.9906, 0.8497], ["Zn", 0.8511, 0.3258, 0.8767], ["O", 0.3203, 0.3356, 0.917], ["O", 0.5043, 0.4968, 0.6557], ["O", 0.0895, 0.2638, 0.7564], ["N", 0.7228, 0.666, 0.7096], ["Zn", 0.0548, 0.7018, 0.7158], ["O", 0.9903, 0.4671, 0.6541], ["Ti", 0.8223, 0.0013, 0.9355], ["O", 0.4957, 0.3356, 0.8204], ["O", 0.9629, 0.721, 0.7491], ["Zn", 0.1637, 0.4958, 0.6801], ["O", 0.4411, 0.0238, 0.8601], ["O", 0.4074, 0.249, 0.8713], ["O", 0.8086, 0.4437, 0.7032], ["O", 0.6713, 0.3432, 0.6549], ["O", 0.2082, 0.5462, 0.9077], ["O", 0.9812, 0.1193, 0.9098], ["O", 0.6526, 0.4902, 0.9169], ["O", 0.2236, 0.185, 0.7054], ["Zn", 0.6771, 0.326, 0.7942], ["Zn", 0.7792, 0.1362, 0.8216], ["Ti", 0.1728, 0.1613, 0.9361], ["O", 0.5617, 0.8451, 0.869], ["Ti", 0.5161, 0.9624, 0.8923], ["N", 0.1989, 0.671, 0.7028], ["O", 0.3968, 0.385, 0.7528], ["O", 0.6806, 0.176, 0.6986], ["O", 0.704, 0.8352, 0.9595], ["O", 0.022, 0.8609, 0.7029], ["Ti", 0.2525, 0.6993, 0.798], ["Ti", 0.884, 0.8925, 0.8137], ["Ti", 0.9112, 0.6143, 0.7832], ["O", 0.9984, 0.0293, 0.9583], ["O", 0.2612, 0.8698, 0.8063], ["O", 0.5073, 0.3584, 0.7011], ["O", 0.4971, 0.5417, 0.9616], ["O", 0.3591, 0.8386, 0.9077], ["N", 0.6195, 0.1618, 0.8168], ["N", 0.3339, 0.1732, 0.6553], ["Ti", 0.6727, 0.1775, 0.9384], ["O", 0.0579, 0.5967, 0.7907], ["O", 0.898, 0.993, 0.7291], ["Zn", 0.8918, 0.0937, 0.7653], ["O", 0.2418, 0.3539, 0.8109], ["Zn", 0.5076, 0.1667, 0.6738], ["Zn", 0.4659, 0.9755, 0.8138], ["Zn", 0.8344, 0.8135, 0.674], ["O", 0.7648, 0.5321, 0.8115], ["O", 0.9842, 0.5228, 0.961], ["O", 0.8055, 0.1296, 0.9605]]}, "definitions": "The barrier for holes is the channel's valence edge less the insulator's, and that for electrons is the insulator's conduction edge less the channel's. By our own rule, the glass's valence edge passes over one filled level for every 20 anions, which in oxides usually puts it 0.2 to 0.7 eV under the highest, and with nitrogen can put it further. Its conduction edge passes over up to as many empty levels that are spread over fewer than ten atoms.", "run_times": ["r²SCAN and HSE06 on the channel's crystal (4 atoms): 11 s on 16 vCPUs (Intel Xeon).", "melt, quench and vibrations of the glass with PET-MAD, 6 runs (114 atoms): 2,360 to 2,569 s each on 4 vCPUs (AMD EPYC).", "r²SCAN relaxation of the glass in the DFT code, 6 runs (114 atoms): 377 to 679 s each on 16 vCPUs (Intel Xeon).", "levels of the glass in the DFT code, once with HSE06 and twice with dielectric-dependent PBE0, 6 runs (114 atoms): 500 to 1,072 s each on 16 vCPUs (Intel Xeon).", "melt and quench of the insulator on the channel with PET-MAD, 10 runs (298 atoms): 1,181 to 2,015 s each on 16 vCPUs (AMD EPYC).", "r²SCAN relaxation of the stack in the DFT code, 10 runs (388 atoms): 506 to 1,009 s each on 16 vCPUs (Intel Xeon)."]}